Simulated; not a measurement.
{"formula": "Zr4CoNiAs2", "space_group": "Pm", "property": "magnetic moments under pressure", "method": {"name": "r²SCAN, from cells of slightly less and more volume with the shape and atoms relaxed, at 0 K", "program": "dft", "known_error": "In our tests of r²SCAN on three strongly magnetic metals, the net moment's fall with pressure was within 12% of the measured one in two of them, but three times too small in YFe₂, and in 29 crystals whose d ln m/d ln V was 1 or more, another meta-GGA found no magnetic order in half, and typically differed by a factor of two in the rest."}, "notes": ["The remaining notes are on the crystal's structure and ground state.", "r²SCAN puts the magnetic metals Cr, Fe and Co too low in energy beside many of their compounds, so one that has been made can seem unstable, most of all where that element is among its competing phases."], "caution": "The crystal's structure or ground state is in some doubt; see the notes after the results.", "values": {"log_moment_slope_with_log_volume": 3.2, "hydrostatic_bulk_modulus_GPa": 144}, "structure": {"cell": {"a": 5.34, "b": 3.706, "c": 7.596, "beta": 109.72}, "sites": [["Zr", "1a", 0, 0, 0], ["Zr", "1a", 0.472, 0, 0.485], ["Zr", "1b", 0.0706, 0.5, 0.6487], ["Zr", "1b", 0.5412, 0.5, 0.1261], ["Co", "1a", 0.3995, 0, 0.8635], ["Ni", "1b", 0.1343, 0.5, 0.2728], ["As", "1a", 0.9063, 0, 0.3561], ["As", "1b", 0.6361, 0.5, 0.7747]], "relaxed_in": "r²SCAN", "starting_structure": "a calculated one from the Open Quantum Materials Database"}, "ground_state": {"method": "r²SCAN", "program": "dft", "energy_above_hull_meV_per_atom": 7, "magnetic_order": "antiferromagnetic"}, "notes_on_the_results": {"notes": ["With 2% less and more volume (steps of 0.02 in ln V), and the shape and atoms relaxed, in the same magnetic order, the pressure changes by +3.00 and −2.75 GPa, which is a bulk modulus of 144 GPa. Each 1% of volume changes a by 0.31%, b by 0.29% and c by 0.36%, and the angles too.", "The integral of the spin density's size, which is 0.23 μB per atom, changes by −6.69% when squeezed and by +6.10% when stretched, so d ln m/d ln V is 3.20.", "The remaining notes are on the crystal's structure and ground state.", "Only some starts reach its moments, and DFT often gives such a metal moments that the real one lacks, so this one's may not be real."]}, "run_times": {"this_property": ["r²SCAN relaxation in a fixed cell, 7 runs (16 atoms, 384 k-points, spin-polarised): from 2.6 min (2 steps) to 5.2 min (5 steps) on 16 vCPUs (AMD EPYC), summing to 25 min."]}}